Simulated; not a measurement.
{"formula": "Cu2HgGeS4", "space_group": "I-42m", "property": "Seebeck coefficient against doping and temperature", "of": {"carriers": "holes"}, "method": {"name": "Boltzmann equation at a constant relaxation time, on HSE06's bands with spin–orbit coupling, as our own script fitted them to its levels and r²SCAN's", "program": "The DFT code and BoltzTraP2 26.3.1", "known_error": "In our tests on 16 doped crystals with gaps under 1 eV in r²SCAN, it missed 66 measured coefficients by 20 μV/K in the median, and nine in ten by under 70."}, "notes": ["BoltzTraP2 interpolated the bands from 184 k-points that symmetry leaves distinct, and misses further points near the edges by about 2 meV.", "Each mass is that of one parabolic band with as many holes and the same conductivity or Seebeck coefficient.", "The values without an axis are for grains of all orientations side by side.", "While one sign of carrier conducts, the coefficient depends on how the relaxation time changes with energy, and not on its length. The second set of values has scattering in proportion to the density of states, which in doped crystals missed measurements by more, nearly always falling short, and sometimes had the wrong sign.", "Doping only moves the Fermi level in the static crystal's bands, which is crude at 10²¹ per cm³. Phonon drag and polarons are left out, and whether the crystal can be so doped or so heated isn't calculated.", "The remaining notes are on the crystal's structure and ground state.", "The ground state's two gaps alone don't show whether spin–orbit coupling has inverted the bands.", "r²SCAN puts Cu's and Ag's filled d levels too high, so such a compound's gap is typically 0.6 to 1.1 eV too narrow, and can close."], "caution": "Some of these results are doubtful; see the notes after them.", "values": {"net_doping_per_cm3": [1e+18, 1e+19, 1e+20, 1e+21], "seebeck_coefficient_microvolt_per_K": {"300 K": [511, 323, 176, 63], "600 K": [659, 462, 275, 117], "900 K": [715, 530, 335, 160]}, "seebeck_coefficient_with_scattering_by_density_of_states_microvolt_per_K": {"300 K": [367, 183, 72, 34], "600 K": [527, 333, 165, 63], "900 K": [331, 416, 233, 89]}, "seebeck_coefficient_by_axis_microvolt_per_K": {"a": {"300 K": [524, 333, 178, 63], "600 K": [663, 466, 277, 120], "900 K": [718, 533, 339, 164]}, "c": {"300 K": [488, 305, 174, 61], "600 K": [652, 456, 271, 112], "900 K": [708, 522, 328, 151]}}, "conductivity_over_relaxation_time_1e18_per_ohm_m_s": {"300 K": [0.041, 0.4, 3.6, 32], "600 K": [0.034, 0.34, 3.4, 31], "900 K": [0.032, 0.31, 3.1, 28]}, "conductivity_over_relaxation_time_by_axis_1e18_per_ohm_m_s": {"a": {"300 K": [0.038, 0.38, 3.5, 32], "600 K": [0.034, 0.34, 3.4, 31], "900 K": [0.032, 0.32, 3.1, 29]}, "c": {"300 K": [0.046, 0.43, 3.6, 32], "600 K": [0.035, 0.35, 3.3, 30], "900 K": [0.031, 0.31, 3.0, 27]}}, "undoped_seebeck_coefficient_microvolt_per_K": {"600 K": -588, "900 K": -376}, "undoped_seebeck_coefficient_with_scattering_by_density_of_states_microvolt_per_K": {"600 K": -913, "900 K": -603}, "undoped_seebeck_coefficient_by_axis_microvolt_per_K": {"a": {"600 K": -595, "900 K": -379}, "c": {"600 K": -575, "900 K": -371}}, "undoped_conductivity_over_relaxation_time_1e18_per_ohm_m_s": {"600 K": 0.0001, "900 K": 0.0071}, "undoped_conductivity_over_relaxation_time_by_axis_1e18_per_ohm_m_s": {"a": {"600 K": 0.0001, "900 K": 0.0072}, "c": {"600 K": 0.0001, "900 K": 0.0069}}, "undoped_carriers_of_each_sign_per_cm3": {"600 K": 540000000000000.0, "900 K": 4.1e+16}, "fermi_level_below_the_valence_band_top_eV": {"300 K": [-0.07, -0.01, 0.07, 0.22], "600 K": [-0.23, -0.11, 0.02, 0.2], "900 K": [-0.42, -0.24, -0.06, 0.17]}, "conductivity_mass_in_electron_masses": {"300 K": [0.69, 0.71, 0.79, 0.88], "600 K": [0.82, 0.82, 0.84, 0.92], "900 K": [0.9, 0.9, 0.91, 0.99]}, "seebeck_mass_in_electron_masses": {"300 K": [1.1, 1.2, 1.7, 2.1], "600 K": [1.8, 1.8, 1.9, 2.2], "900 K": [2.0, 2.1, 2.1, 2.2]}, "highest_power_factor_over_relaxation_time_1e10_W_per_m_K2_s": {"300 K": 15, "600 K": 42, "900 K": 73}, "doping_at_that_power_factor_per_cm3": {"300 K": 4e+20, "600 K": 9e+20, "900 K": 1e+21}, "seebeck_coefficient_at_that_power_factor_microvolt_per_K": {"300 K": 106, "600 K": 126, "900 K": 160}, "gap_of_these_bands_eV": 1.09}, "structure": {"cell": {"a": 5.507, "c": 10.494}, "sites": [["Cu", "4d", 0, 0.5, 0.25], ["Hg", "2a", 0, 0, 0], ["Ge", "2b", 0, 0, 0.5], ["S", "8i", 0.2251, 0.2251, 0.365]], "relaxed_in": "r²SCAN", "starting_structure": "a measured one from the Crystallography Open Database"}, "ground_state": {"method": "r²SCAN", "program": "dft", "energy_above_hull_meV_per_atom": 0, "magnetic_order": "none"}, "notes_on_the_results": {"notes": ["The bands are r²SCAN's, corrected by a fit to HSE06's own levels at 42 k-points. Near the edges the fit misses a point that is left out of it by about 7 meV, on average.", "The bands have a gap of 1.09 eV, against a gap of 0.28 eV in r²SCAN with spin–orbit coupling.", "Within 0.3 eV of their top, the valence bands have maxima at Γ (one valley), at Γ (one valley, 0.07 eV lower) and at Γ (one valley, 0.10 eV lower).", "The undoped crystal's own electrons and holes change the coefficient by 10 μV/K or more up to 10¹⁸ per cm³ at 900 K, and the second set's often at heavier doping and lower temperature too. Those values hang on the gap, and on giving electrons and holes the same relaxation time.", "The undoped values hang on the gap, and the coefficient above all on the assumption that electrons and holes have the same relaxation time. At 600 and 900 K they hold only for a perfect crystal, since a real one's defects can outnumber so few carriers. At 600 K the coefficient can be tens of μV/K off, since the sums count no state over 18 kT from the Fermi level. At 300 K the gap is too wide for the sums to give them.", "The highest power factor is sought among the dopings of 10¹⁷ to 10²¹ per cm³ that give the coefficient the carriers' own sign, and leave the Fermi level within 0.5 eV of the gap. At 900 K it is still rising at one of those limits."]}, "run_times": {"this_property": ["r²SCAN+SOC single point with band energies, 5 runs (8 atoms, 147 k-points): from 11 s (bands at 12 k-points) to 34 s (bands at 30 k-points) on 16 vCPUs, summing to 1.7 min.", "r²SCAN+SOC single point with band energies, 2 runs (8 atoms, 147 k-points): 28 s (bands at 3 k-points) and 30 s (bands at 6 k-points) on 4 vCPUs (AMD EPYC).", "Gaussian-process model of a hybrid's correction to the bands, 3 runs: 1 s each on 4 vCPUs (Intel Xeon), summing to 3 s.", "HSE06+SOC single point with band energies, 2 runs (8 atoms, 3×3×3 k-mesh, light settings): 3.7 min (bands at 16 k-points) and 7.0 min (bands at 20 k-points) on 16 vCPUs (AMD EPYC).", "BoltzTraP2, band interpolation and Boltzmann transport (8 atoms, 10 bands, 184 irreducible k-points): 9 s on 4 vCPUs (Intel Xeon).", "BoltzTraP2, band interpolation and search for valleys (8 atoms, 10 bands, 184 irreducible k-points): 9 s on 4 vCPUs (Intel Xeon).", "Together these used 3.4 vCPU-hours."]}}